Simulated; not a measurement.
{"formula": "LaMg3Pd2", "space_group": "P6/mmm", "property": "orbital make-up of the electronic states", "method": {"name": "r²SCAN, with Löwdin's projections of the states", "program": "our DFT code", "known_error": "In our tests on 61 crystals, our DFT code and VASP agreed within 0.05 eV on a centre and 1 point on a share nine times in ten, but another choice of orbitals often changes a share by 10 to 60% of itself, and typically moves a centre by 0.1 eV, or by 0.3 for an early metal's d and 0.7 for a metal's p."}, "notes": ["Our DFT code projects the states on free atoms' orbitals, made orthogonal by Löwdin's method, and our own script averages over energy, so counts and shares are approximate.", "A shell's centre is the mean energy of the middle 80% of its filled states, over all its element's atoms, and its marks are the means around their 10% and 90% points. Its count includes its share of the bonds, so a formally empty shell has one too.", "Energies are from the Fermi level, and states are counted down to −12 eV, or −17 for La 5d. A shell may have gaps between its marks, so its centre is a mean and needn't be a level. Weight in a distant band can pull a mark far out, and the centre too.", "Densities of states are of both spins, and are converged to about 5%, except beside narrow peaks and in dips. Those at the Fermi level are averaged over about 0.1 eV, so beside a steep edge they take in its tail.", "The d shell of La is wide enough to take in part of the neighbours' states, so its weight in the filled states and at the Fermi level can be too high.", "The f shell of La is empty in the free atom, so its count is mixed in from other states, and its weight in the filled states and at the Fermi level depends much on the projection."], "caution": "Some of these results are doubtful; see the notes after them.", "structure": {"cell": {"a": 9.972, "c": 4.455}, "sites": [["La", "1a", 0, 0, 0], ["La", "2d", "1/3", "2/3", 0.5], ["Mg", "3f", 0.5, 0, 0], ["Mg", "6k", 0.2986, 0, 0.5], ["Pd", "6l", 0.1831, 0.3662, 0]], "relaxed_in": "r²SCAN", "starting_structure": "a calculated one from the Alexandria database"}, "values": {"filled_shells": {"La 5d": {"electrons_per_atom": 2.4, "centre_eV": -1.96, "lower_mark_eV": -4.3, "upper_mark_eV": -0.2}, "La 4f": {"electrons_per_atom": 0.1, "centre_eV": -1.74, "lower_mark_eV": -3.6, "upper_mark_eV": -0.1}, "Pd 4d": {"electrons_per_atom": 9.6, "centre_eV": -3.22, "lower_mark_eV": -4.0, "upper_mark_eV": -2.4}}, "states_at_the_fermi_level_per_eV_per_atom": 0.62, "mean_states_per_eV_per_atom_in_ranges_from_the_fermi_level": {"−1.5 to 0 eV": 0.45, "−0.3 to 0 eV": 0.51, "0 to 0.3 eV": 0.63, "0 to 1.5 eV": 0.67}, "shares_at_the_fermi_level_percent": {"La 5d": 36, "Pd 4d": 9, "La 4f": 4, "the rest": 51}, "states_at_the_fermi_level_per_eV_per_atom_of_its_element": {"La 5d": 1.36, "La 4f": 0.14, "Pd 4d": 0.16}}, "ground_state": {"method": "r²SCAN", "program": "our DFT code", "energy_above_hull_meV_per_atom": 20, "magnetic_order": "none"}, "notes_on_the_results": {"notes": ["Within 1.5 eV of the Fermi level the density of states, per eV and atom and averaged over about 0.1 eV, is highest (1.05) at +1.20 eV. Within 1.5 eV of the Fermi level it is lowest (0.33) at −1.25 eV.", "The rest of the states lies in shells that aren't named, such as most elements' outer s, or in no orbital, as between the atoms. At the Fermi level it is so large that the named shells are a poor description. Most metals' empty p shells aren't projected on, so their neighbours' counts and shares take in part of that weight."]}, "run_times": {"this_property": ["Our DFT code, r²SCAN single point with density of states (18 atoms, 128 k-points, 960-point k-mesh for the density of states): 50 s on 16 vCPUs (Intel Xeon)."]}}